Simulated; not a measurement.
{"formula": "NiMo2Re2S8", "space_group": "Imm2", "property": "refractive index and optical absorption", "method": {"name": "r²SCAN by independent particles, moved to HSE06's gap, without excitons, local fields, phonons or spin–orbit coupling", "program": "dft", "known_error": "We have no test on magnets, and in our tests on 54 other crystals with direct gaps over 1.2 eV, it missed the refractive index measured below the gap by 3% on average."}, "notes": ["HSE06 can open a false gap in a magnetic chalcogenide, pnictide or intermetallic compound of V, Cr, Fe, Co or Ni that is really a metal, or make a real gap far too wide: in one of our tests three times the measured one.", "The onsets share the error of HSE06's gap. In our tests on 44 magnetic insulators of 3d metals, HSE06 missed the measured gap, mostly an edge of absorption, by 0.7 eV on average, and was usually too wide.", "The remaining notes are on the crystal's structure and ground state.", "r²SCAN's large moments can open a gap in a chalcogenide or pnictide of Fe, Co or Ni that is really a metal, as FeSe is, though a real gap may also be over twice as wide.", "r²SCAN can choose the wrong magnetic order, or give one to a crystal that really has none."], "caution": "Some of these results are doubtful; see the notes after them.", "values": {"refractive_index_at_long_wavelengths": 3.43, "electronic_permittivity": 11.8, "refractive_index_at_589_nm": 3.74, "refractive_index_at_589_nm_by_polarisation": {"along a": 3.95, "along b": 3.53, "along c": 3.74}, "birefringence_at_long_wavelengths": 0.098, "birefringence_at_589_nm": 0.628, "abbe_number": null, "onset_of_direct_absorption_at_1_per_μm_eV": 1.65, "onset_above_band_gap_eV": 0.06, "onset_of_direct_absorption_at_10_per_μm_eV": 1.76, "direct_absorption_at_589_nm_per_μm": 12, "efficiency_of_an_ideal_solar_cell_0.5_μm_thick_by_direct_absorption_percent": 28.5}, "structure": {"cell": {"a": 6.744, "b": 6.966, "c": 9.5}, "sites": [["Ni", "2a", 0, 0, 0], ["Mo", "4d", 0, 0.2037, 0.3874], ["Re", "4c", 0.2066, 0, 0.5945], ["S", "4c", 0.2654, 0, 0.8567], ["S", "4c", 0.2697, 0, 0.3537], ["S", "4d", 0, 0.2629, 0.628], ["S", "4d", 0, 0.2801, 0.1175]], "relaxed_in": "r²SCAN", "starting_structure": "a calculated one from the Materials Project"}, "ground_state": {"method": "r²SCAN", "program": "dft", "energy_above_hull_meV_per_atom": 23, "magnetic_order": "antiferromagnetic"}, "notes_on_the_results": {"notes": ["Every transition is moved up by 0.99 eV, which makes the least direct gap 1.65 eV, as in HSE06. The band gap in HSE06 is 1.59 eV, and without phonons nothing is absorbed between the two.", "The transition across r²SCAN's least direct gap is weak: its Kane energy 2|p|²/m is 0.16 eV, as a mean over polarisations (0.20 along a, 0.18 along b and 0.09 along c). That is summed over the 2 transitions within about 0.03 eV of the lowest. The first transition at that point whose mean Kane energy is 1 eV or more lies 2.18 eV higher.", "The polarisations' onsets lie close together: their spread, from where one reaches 1 per μm to where all do, is 0.04 eV.", "Up to 9 eV, the mean ε₂, smoothed by 0.1 eV, has peaks of 5.7 at 1.9 eV, 13 at 4.5 eV and 12 at 6.9 eV.", "Light of 589 nm lies above the direct gap, so the index there is the real part of a complex one, which we haven't tested and which can change fast with the wavelength. The mean index doesn't rise from 656 nm to 486, where it is 3.72 and 3.69, so it has no Abbe number.", "Sunlight (AM1.5G) offers 25.8 mA/cm² above the band gap of 1.59 eV, of which a film 500 nm thick on a mirror, with no reflection at its front, absorbs 24.0 by direct transitions. With only the radiative loss of a perfect absorber with that gap, a film's efficiency would be 28.5%. That is as uncertain as the absorption near the edge.", "The shift exceeds the gap that it corrects, so the strength of the absorption near the edge is uncertain. Where that absorption is strong, the index is uncertain too, even at long wavelengths. In a magnet one shift for all transitions is crude, and those within an ion's own shell, which colour many such crystals, are missing. If p, d or f levels of Re form a band edge, spin–orbit coupling mixes them, which can brighten a weak or forbidden transition, though not one that parity forbids.", "The order of its spins splits polarisations that the given structure makes alike, so the spread of the onsets is unsure, and the birefringence may owe something to that order."]}, "run_times": {"this_property": ["HSE06 single point with band energies (26 atoms, 18 k-points, bands at 6 k-points, spin-polarised): 78 s on 16 vCPUs (AMD EPYC).", "r²SCAN single point with independent-particle optics (26 atoms, 96 k-points, 24-point k-mesh for the optics, 264 bands, k·p interpolation between the k-points, spin-polarised): 88 s on 16 vCPUs (AMD EPYC).", "r²SCAN single point with independent-particle optics (26 atoms, 96 k-points, 1 k-point for the optics, 85 empty bands, spin-polarised): 92 s on 16 vCPUs (AMD EPYC).", "Together these used 69 vCPU-minutes."]}}